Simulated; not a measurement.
{"formula": "Al2TeSe4", "space_group": "I4/m", "property": "refractive index and optical absorption", "method": {"name": "r²SCAN+rVV10 by independent particles, moved to HSE06's gap, without excitons, local fields, phonons or spin–orbit coupling", "program": "dft", "known_error": "In our tests on 54 crystals with direct gaps over 1.2 eV, it missed the refractive index measured below the gap by 3% on average, while Abbe numbers were about a quarter too high, and absorption near the edge was often only half the measured."}, "notes": ["Local fields, which are strong in a molecule or a molecular ion, would lower the index most along its bonds, and can halve the birefringence. If p, d or f levels of Te form a band edge, spin–orbit coupling mixes them, which can brighten a weak or forbidden transition, though not one that parity forbids, and can shrink the spread between polarisations.", "The onsets share the error of HSE06's gap. In our tests on 150 semiconductors to which it gave 1 to 4 eV, HSE06 missed the measured gap by 0.3 eV on average, and was up to about 1 eV too narrow in ionic ones.", "Coordinates of k are in the reciprocal axes of the conventional cell.", "The remaining notes are on the crystal's structure and ground state.", "The gap in r²SCAN+rVV10 is typically 20 to 30% too narrow, by our tests.", "With spin–orbit coupling a gap in r²SCAN+rVV10 is usually too narrow, so it needn't be nearer the real one than the gap without."], "caution": "Some of these results are doubtful; see the notes after them.", "structure": {"cell": {"a": 7.548, "c": 6.352}, "sites": [["Al", "4d", 0, 0.5, 0.25], ["Te", "2a", 0, 0, 0], ["Se", "8h", 0.1731, 0.3332, 0]], "relaxed_in": "r²SCAN+rVV10", "starting_structure": "a calculated one, made by putting other elements into a structure from the Materials Project or the Crystallography Open Database and relaxing it with the learned potential PET-OMat"}, "values": {"refractive_index_at_long_wavelengths": 2.86, "electronic_permittivity": 8.18, "refractive_index_at_589_nm": 3.24, "refractive_index_at_589_nm_by_polarisation": {"across c": 3.55, "along c": 2.51}, "birefringence_at_long_wavelengths": 0.682, "birefringence_at_589_nm": 1.043, "abbe_number": null, "onset_of_direct_absorption_at_1_per_μm_eV": 2.58, "onset_above_band_gap_eV": 0.39, "onset_of_direct_absorption_at_10_per_μm_eV": 2.78, "direct_absorption_at_589_nm_per_μm": 0, "efficiency_of_an_ideal_solar_cell_0.5_μm_thick_by_direct_absorption_percent": 9.0}, "ground_state": {"method": "r²SCAN+rVV10", "program": "dft", "energy_above_hull_meV_per_atom": 0, "magnetic_order": "none"}, "notes_on_the_results": {"notes": ["Every transition is moved up by 0.54 eV, which makes the least direct gap 2.58 eV, as in HSE06. The band gap in HSE06 is 2.19 eV, and without phonons nothing is absorbed between the two.", "The transition across r²SCAN+rVV10's least direct gap, at a point near k = (0, 0, 0.58), is weak: its Kane energy 2|p|²/m is 0.72 eV, as a mean over polarisations (1.1 across c and 0.00 along c). That is summed over the 2 transitions within about 0.03 eV of the lowest. The first transition at that point whose mean Kane energy is 1 eV or more lies 1.07 eV higher.", "Some polarisation reaches 1 per μm at 2.58 eV, and at 2.75 eV all of them do, a spread of 0.17 eV. By axis, it is first reached at 2.58 eV across c and 2.75 eV along c.", "Up to 10 eV, the mean ε₂, smoothed, has peaks of 19 at 3.8 eV and 9.5 at 6.4 eV.", "The mean index rises by 0.5446 from 656 to 486 nm, for an Abbe number of 4.1, which doesn't count, since the crystal absorbs at or near those wavelengths.", "Sunlight (AM1.5G) offers 10.7 mA/cm² above the band gap of 2.19 eV, of which a film 500 nm thick on a mirror, with no reflection at its front, absorbs 5.2 by direct transitions. With only the radiative loss of a perfect absorber with that gap, a film's efficiency would be 9.0%. With so indirect a gap a real film also absorbs with a phonon's help, as silicon does, and could be far more efficient.", "Spin–orbit coupling, which is left out, narrows the least direct gap by 0.12 eV, and may move the onsets by as much."]}, "run_times": {"this_property": ["HSE06 single point with band energies (7 atoms, 45 k-points, bands at 8 k-points): 17 s on 16 vCPUs (AMD EPYC).", "r²SCAN+rVV10 single point with independent-particle optics, 2 runs (7 atoms, 96 k-points): 12 s (1 k-point for the optics, 13 empty bands) and 1.8 min (34 empty bands) on 4 vCPUs (AMD EPYC).", "Together these used 13 vCPU-minutes."]}}